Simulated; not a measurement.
{"formula": "C32H30Cl4N4O4", "space_group": "P-1", "property": "band gap", "method": {"name": "HSE06, without phonons or spin–orbit coupling, but for the values that name the coupling", "program": "dft", "known_error": "In our tests on crystals of molecules or rare-gas atoms, HSE06's gap was 2 to 4.6 eV narrower than our G₀W₀'s and 3.8 narrower than one measured band gap, though 0.3 above one edge of absorption."}, "notes": ["Coordinates of k are in the reciprocal axes of the conventional cell."], "structure": {"cell": {"a": 7.347, "b": 7.867, "c": 14.016, "alpha": 103.89, "beta": 100.71, "gamma": 91.28}, "sites": [["C", "2i", 0.0313, 0.2486, 0.4212], ["C", "2i", 0.0355, 0.7439, 0.388], ["C", "2i", 0.0767, 0.7426, 0.2867], ["C", "2i", 0.1314, 0.2029, 0.585], ["C", "2i", 0.1656, 0.1967, 0.4902], ["C", "2i", 0.1353, 0.6951, 0.5541], ["C", "2i", 0.1553, 0.6741, 0.0032], ["C", "2i", 0.1667, 0.6933, 0.4593], ["C", "2i", 0.2013, 0.8966, 0.8562], ["C", "2i", 0.2235, 0.965, 0.9663], ["C", "2i", 0.2821, 0.1195, 0.1252], ["C", "2i", 0.2791, 0.1317, 0.0268], ["C", "2i", 0.3277, 0.2588, 0.2206], ["C", "2i", 0.3322, 0.5809, 0.001], ["C", "2i", 0.3792, 0.4957, 0.9104], ["C", "2i", 0.4543, 0.5844, 0.0905], ["H", "2i", 0.057, 0.2436, 0.3471], ["H", "2i", 0.0604, 0.6342, 0.9309], ["H", "2i", 0.0913, 0.7915, 0.8266], ["H", "2i", 0.0859, 0.6468, 0.0609], ["H", "2i", 0.1819, 0.8984, 0.2143], ["H", "2i", 0.1679, 0.0017, 0.819], ["H", "2i", 0.2197, 0.352, 0.227], ["H", "2i", 0.2407, 0.6542, 0.6074], ["H", "2i", 0.2944, 0.1501, 0.4706], ["H", "2i", 0.2834, 0.4902, 0.8406], ["H", "2i", 0.3123, 0.246, 0.002], ["H", "2i", 0.3302, 0.8448, 0.8369], ["H", "2i", 0.346, 0.2018, 0.2852], ["H", "2i", 0.4182, 0.6495, 0.1613], ["H", "2i", 0.4552, 0.3363, 0.2244], ["O", "2i", 0.0415, 0.6124, 0.2167], ["O", "2i", 0.1535, 0.8926, 0.2848], ["N", "2i", 0.1938, 0.8634, 0.0279], ["N", "2i", 0.2313, 0.9549, 0.1249], ["Cl", "2i", 0.2997, 0.141, 0.6724], ["Cl", "2i", 0.3759, 0.6277, 0.4281]], "relaxed_in": "r²SCAN+rVV10", "starting_structure": "a measured one from the Crystallography Open Database"}, "values": {"band_gap_eV": 4.73, "gap_type": "indirect", "valence_top_at": "zone-boundary point k = (0.5, −0.5, 0)", "conduction_bottom_at": "Γ", "least_direct_gap_eV": 4.95, "least_direct_gap_at": "zone-boundary point k = (0.5, 0.5, −0.5)", "band_gap_with_spin_orbit_eV": 4.73}, "ground_state": {"method": "r²SCAN+rVV10", "program": "dft", "energy_above_hull_meV_per_atom": 269, "band_gap_eV": 3.97, "magnetic_order": "none"}, "notes_on_the_results": {"notes": ["Spin–orbit coupling doesn't change the gap in r²SCAN on this structure, and so is taken not to change HSE06's."]}, "run_times": {"this_property": ["HSE06 single point with band energies (74 atoms, 9 k-points, bands at 7 k-points): 28 s on 32 vCPUs (Intel Xeon).", "r²SCAN single point, 2 runs (74 atoms): 9 s (18 k-points) and 35 s (60 k-points) on 16 vCPUs.", "r²SCAN single point with band energies, 2 runs (74 atoms, 18 k-points): 36 s (bands at 36 k-points) and 68 s (bands at 95 k-points) on 16 vCPUs (Intel Xeon).", "r²SCAN+SOC single point with band energies (74 atoms, 18 k-points, with a search for the band edges over many further k-points): 40 s on 16 vCPUs (Intel Xeon).", "Together these used 65 vCPU-minutes.", "Of these, the runs added for a study of the band edges with spin–orbit coupling (methods run: r²SCAN, r²SCAN+SOC) used 50 vCPU-minutes.", "A calculation may also rest on runs that weren't added for it."]}}